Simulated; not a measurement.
{"formula": "MgHgS2", "space_group": "P3m1", "property": "piezoelectric response", "method": {"name": "r²SCAN, from the Berry phases and stresses of strained cells, the Born charges and the vibrations at Γ, at 0 K", "program": "dft", "known_error": "In our tests of r²SCAN on three crystals like wurtzite, d₃₃ was 2 to 20% from the measured one, and a soft crystal's coefficients, or those whose electrons' and atoms' parts largely cancel, can be much further off."}, "notes": ["The coefficients are the independent ones of one domain, in Voigt's notation, with x along a and y in the plane of a and b. e is for a held strain, and d for a free crystal.", "The values leave out spin–orbit coupling."], "caution": "The crystal's structure or ground state is in some doubt; see the notes after the results.", "structure": {"cell": {"a": 4.108, "c": 6.66}, "sites": [["Mg", "1a", 0, 0, 0], ["Hg", "1b", "1/3", "2/3", 0.4892], ["S", "1a", 0, 0, 0.6309], ["S", "1b", "1/3", "2/3", 0.105]], "relaxed_in": "r²SCAN", "starting_structure": "a calculated one from the Open Quantum Materials Database"}, "values": {"largest_longitudinal_e_C_per_m2": 0.51, "largest_longitudinal_d_pC_per_N": 10.7, "largest_shear_d_pC_per_N": 20.6, "size_of_hydrostatic_d_pC_per_N": 0.5, "largest_longitudinal_g_mV_m_per_N": 105, "largest_thickness_coupling_k2_percent": 3.0, "largest_shear_thickness_coupling_k2_percent": 7.0, "largest_clamped_film_e31f_C_per_m2": 0.53, "largest_harvesting_figure_GPa": 2.9, "e_C_per_m2": {"e15": 0.27, "e22": -0.13, "e31": 0.28, "e33": -0.51}, "d_pC_per_N": {"d15": 18.9, "d22": -4.0, "d31": 5.4, "d33": -10.2}, "elastic_constants_GPa": {"C11": 82.7, "C12": 50.3, "C13": 42.2, "C33": 94.1, "C44": 14.3, "C14": -0.1}}, "ground_state": {"method": "r²SCAN", "program": "dft", "energy_above_hull_meV_per_atom": 40, "magnetic_order": "none"}, "notes_on_the_results": {"notes": ["The longitudinal e is largest in size along c, at −0.51 C/m². Of that, +0.65 comes from the electrons with the atoms held, and −1.16 from the atoms' shifts.", "A plate's most nearly longitudinal thickness vibration has a coupling k² of up to 3.0%, with the plate's normal along c. Along it, the static permittivity with the cell held is 10.0, and the stiffness against stretching is 94 GPa. A shear thickness vibration's k² is up to 7.0%, with the normal along (x, y, z) = (0.00, −0.53, 0.85). Its motion is along (x, y, z) = (0.00, 0.90, 0.44), with an e of 0.38 C/m² in size and a stiffness at zero field of 20.8 GPa. The static permittivity along that normal is 10.6.", "In a film that its substrate holds in the plane, the transverse coefficient e₃₁,f, which is the charge on its faces for a stretch in the plane, is up to 0.53 C/m² in size, with the film's normal along (x, y, z) = (0.00, −0.92, 0.40). With that normal, e₃₁,f is −0.53 C/m² for a stretch along (x, y, z) = (0.00, 0.40, 0.92), against −0.22 for one across that. Of the −0.53, +0.73 comes from the electrons with the atoms held, and −1.26 from the atoms' shifts. The harvesting figure e₃₁,f²/ε is up to 2.9 GPa, with the normal along (x, y, z) = (0.00, 0.03, 1.00), where e₃₁,f is 0.51 C/m² in size and the film's relative permittivity is 10.3.", "In size, the largest longitudinal d is 10.7 pC/N, along (x, y, z) = (0.00, −0.90, 0.43). The largest voltage coefficient g of a plate with electrodes on its faces, which is d over the free crystal's permittivity, both along its normal, is 105 mV m/N, along c. The largest shear coefficient of any cut is 20.6 pC/N in size, with the field along a, and the shear in a plane that contains the field. The hydrostatic coefficient, which is the polarisation that an equal pressure on all sides gives, is 0.5 pC/N in size. For a field along the polar axis, in whichever sense gives the larger result, the least of the three principal strain coefficients is −5.4 pC/N.", "The remaining notes are on the crystal's structure and ground state.", "Another structure of this formula, one from Alexandria in space group Pna2_1, lies 5 meV per atom below the crystal.", "Without spin–orbit coupling, a narrow gap in r²SCAN of a compound of Sb, Te, Hg or Tl can be too wide as well as too narrow."]}, "run_times": {"this_property": ["r²SCAN DFPT Γ-point phonons, permittivity and Born charges with their ground state (4 atoms, 288 k-points, 1,125-point k-mesh for the density and further k-points of its own for the field's response): 25 s on 16 vCPUs (AMD EPYC).", "r²SCAN single point with Berry-phase polarisation, 5 runs (4 atoms, 320 k-points): 8 to 13 s each on 4 vCPUs (AMD EPYC), summing to 58 s.", "Together these used 11 vCPU-minutes."]}}